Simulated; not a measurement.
{"formula": "Mg2CdO3", "space_group": "Cc", "property": "electronic permittivity and Born charges", "method": {"name": "HSE06 perturbation theory, with the ions held, on the structure from r²SCAN", "program": "dft", "known_error": "In our tests of HSE06 on 19 crystals without moments, the electronic permittivity was typically 2% from the measured one, and at worst 35% too low."}, "notes": ["The indices and the reflectance, at normal incidence, hold well below the gap and above the vibrations, and the polarisability is by Clausius and Mossotti's relation. A single permittivity is a mean over directions, and the single index and the reflectance follow from the mean electronic permittivity. The principal indices are listed lowest first, and the birefringence is their spread.", "Tensors have x along a and y in the plane of a and b, and a Born tensor is that of the atom at its site's listed position, with a row for each direction of the field. An element's sites are numbered in the structure's order.", "The structure's stability wasn't tested in HSE06.", "The remaining notes are on the crystal's structure and ground state.", "The gap of an oxide of Zn, Cd, In or tetravalent Sn in r²SCAN is often half the real one."], "caution": "The crystal's structure or ground state is in some doubt; see the notes after the results.", "structure": {"cell": {"a": 5.773, "b": 10.069, "c": 5.73, "beta": 108.78}, "sites": [["Mg", "4a", 0, 0.0827, 0], ["Mg", "4a", 0.0006, 0.2448, 0.4994], ["Cd", "4a", 0.0028, 0.4135, 0.0071], ["O", "4a", 0.3568, 0.0992, 0.1043], ["O", "4a", 0.362, 0.2666, 0.6335], ["O", "4a", 0.4041, 0.4187, 0.1359]], "relaxed_in": "r²SCAN", "starting_structure": "a calculated one from the Alexandria database"}, "values": {"electronic_permittivity": 3.27, "refractive_index": 1.81, "principal_refractive_indices": [1.805, 1.811, 1.812], "birefringence": 0.006, "reflectance_below_the_gap": 0.083, "electronic_polarisability_Å3_per_formula_unit": 8.11, "electronic_permittivity_tensor": [[3.28, 0, 0.01], [0, 3.28, 0], [0.01, 0, 3.26]], "born_charges_e": [{"site": "Mg1", "mean": 1.86, "tensor": [[1.86, 0.17, 0.06], [-0.15, 1.88, 0], [0.08, 0, 1.85]]}, {"site": "Mg2", "mean": 1.87, "tensor": [[1.88, 0.14, -0.03], [-0.19, 1.86, -0.09], [-0.03, 0.1, 1.87]]}, {"site": "Cd", "mean": 2.11, "tensor": [[2.1, -0.03, -0.02], [-0.03, 2.13, -0.09], [-0.03, 0.12, 2.09]]}, {"site": "O1", "mean": -2.0, "tensor": [[-1.89, 0.11, 0.02], [0.1, -1.98, -0.06], [0.03, -0.05, -2.13]]}, {"site": "O2", "mean": -1.92, "tensor": [[-1.89, 0.14, 0.04], [0.08, -2.03, -0.07], [0.06, -0.07, -1.85]]}, {"site": "O3", "mean": -1.92, "tensor": [[-2.07, 0.02, -0.07], [-0.02, -1.86, -0.03], [-0.1, 0, -1.83]]}]}, "ground_state": {"method": "r²SCAN", "program": "dft", "energy_above_hull_meV_per_atom": 126, "magnetic_order": "none"}, "notes_on_the_results": {"notes": ["The remaining notes are on the crystal's structure and ground state.", "Another structure of this formula, one from OQMD in space group P-3m1, lies 72 meV per atom below the crystal."]}, "run_times": {"this_property": ["HSE06 single point (12 atoms, 3×3×3 k-mesh): 12 s on 16 vCPUs (AMD EPYC).", "HSE06 DFPT permittivity and Born charges with their ground state (12 atoms, 3×3×3 k-mesh, further k-points of its own for the field's response): 80 s on 16 vCPUs (AMD EPYC).", "Together these used 25 vCPU-minutes."]}}